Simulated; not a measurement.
{"formula": "Ba2Ru7O18", "space_group": "P-1", "property": "vacancy", "of": {"defect": "Ru vacancy", "charge": 0}, "method": {"name": "r²SCAN supercell, relaxed in a fixed cell", "program": "dft", "known_error": "In 25 pure metals the vacancy's energy was 0.3 eV from the measured one on average and up to 1.1 eV off, and five vacancies other than O's in compounds with a gap were 0.2 to 1.1 eV too low; no alloy or metallic compound was checked, and of magnetic compounds only two oxides, whose O vacancies were 0.3 and 0.9 eV too high."}, "notes": ["Only the neutral defect was calculated, though in a crystal with a gap a charged one may cost less.", "An element's sites are numbered in the order in which the structure lists them.", "The remaining notes are on the crystal's structure and ground state.", "A non-collinear magnetic order, of which none was calculated, may be lower.", "r²SCAN can choose the wrong magnetic order, or give one to a crystal that really has none."], "caution": "The crystal's structure or ground state is in some doubt; see the notes after the results.", "values": {"formation_energy_with_its_atom_put_in_its_element_eV": null, "element_as": null, "change_of_net_moment_muB": null}, "structure": {"cell": {"a": 6.775, "b": 7.16, "c": 7.506, "alpha": 93.48, "beta": 94.39, "gamma": 115.28}, "sites": [["Ba", "2i", 0.3192, 0.6909, 0.1254], ["Ru", "1a", 0, 0, 0], ["Ru", "2i", 0.1759, 0.3841, 0.6998], ["Ru", "2i", 0.1973, 0.8772, 0.6823], ["Ru", "2i", 0.3917, 0.2775, 0.3822], ["O", "2i", 0.085, 0.2675, 0.9146], ["O", "2i", 0.0868, 0.7688, 0.4458], ["O", "2i", 0.1, 0.1298, 0.2529], ["O", "2i", 0.0999, 0.6011, 0.7702], ["O", "2i", 0.2728, 0.9942, 0.9277], ["O", "2i", 0.2903, 0.1738, 0.612], ["O", "2i", 0.3169, 0.512, 0.4854], ["O", "2i", 0.4801, 0.5605, 0.81], ["O", "2i", 0.4927, 0.913, 0.6674]], "relaxed_in": "r²SCAN", "starting_structure": "a calculated one from the Materials Project"}, "ground_state": {"method": "r²SCAN", "program": "dft", "energy_above_hull_meV_per_atom": 0, "magnetic_order": "antiferromagnetic"}, "notes_on_the_results": {"notes": ["Its energy isn't settled. It changes the moments of atoms over 5.1 Å away by up to 0.4 μB, so the supercell has left the crystal's magnetic state. In a supercell of 108 atoms that repeats every 9.9 Å, the calculation gave 4.01 eV for the vacancy on Ru4, against hcp Ru (space group P6_3/mmc). The cell's net moment changed by 3.99 μB. A lone vacancy's energy in this crystal may be very different, so nothing here counts as a value. A learned potential (PET-OMat) gave DFT its first guess. 18 further starting structures for DFT, on three of the sites, had a new bond or two between the vacancy's anions. Those gave no clearly lower form.", "The remaining notes are on the crystal's structure and ground state.", "Against the structure on which the magnetic orders were first compared, the lowest one's relaxation shifts atoms by up to 0.07 Å.", "Without a U, the gap in r²SCAN of a compound with moments on an open d shell can be several times too narrow.", "The ground state leaves out spin–orbit coupling, which is strong on Ru, and can change or remove the moments, and with them the order and any gap."]}, "run_times": {"this_property": ["The learned potential PET-OMat, relaxations of a supercell with a vacancy (107 atoms, 4 defect positions): 2.5 min on 16 vCPUs (Intel Xeon).", "r²SCAN relaxation in a fixed cell, 24 runs (12 k-points, spin-polarised): from 2.6 min (107 atoms, 7 steps) to 20 min (107 atoms, 18 steps) on 16 vCPUs (AMD EPYC), summing to 3.4 h.", "r²SCAN single point, 28 runs (spin-polarised): from 25 s (54 atoms, 24 k-points) to 9.6 min (107 atoms, 12 k-points) on 16 vCPUs (AMD EPYC), summing to 77 min.", "Together these used 75 vCPU-hours.", "Its runs, timed or not, include those on the perfect crystal, but not any shared ones behind its element's energy."]}}